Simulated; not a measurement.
{"molecule": "IrCp(CO)2", "what": "The cross section and rate for the ionisation of dicarbonyl(cyclopentadienyl)iridium by electrons, with its polarisability, in the gas", "formula": "C7H5IrO2", "ligands": {"Cp": "cyclopentadienyl", "CO": "carbonyl"}, "about": "Each species is calculated as one molecule in vacuum, in its lowest form found. Molecules are chosen to fill series, and some have never been made.", "series": ["The ions of MCp(CO)2, in the gas", "The ions of Ir(CO)2X, in the gas", "The ions of IrCp(CO)ₙ, in the gas"], "method": {"structure": "The lowest form found of the neutral, a singlet, from starts that the learned potential OrbMol-v2 proposed. It was relaxed in ωB97X-D3(BJ), in PySCF.", "cross_section": "The binary-encounter-Bethe (BEB) model of Kim and Rudd (Phys. Rev. A 50, 3954), a formula with no fitted constant, on the binding and kinetic energies of Hartree–Fock orbitals from PySCF 2.15.1. Those are in def2-TZVP. The level with the largest share (98%) of the orbital that ωB97X-D3(BJ)'s ion lacks is moved to ωB97M-V's vertical ionisation energy, as is any that lies above that, and the others keep Hartree–Fock's energies, which are often too deep. The rates depend strongly on those levels, so they're rougher than the peak. It's the total over all the ions that a collision gives, but leaves out excitation followed by autoionisation. Orbitals of like energies are listed together. Atoms beyond Ne have that basis uncontracted, and SBKJC core potentials, after Huo and Kim (Chem. Phys. Lett. 319, 576). Ionisation from those cores is left out.", "on_G₀W₀'s_levels": "The same sum, on ωB97X-D3(BJ)'s orbitals in that basis, with their binding energies from PySCF's G₀W₀ (density-fitted, by analytic continuation), and with no level moved. Each estimates a band of the photoelectron spectrum, without spin–orbit coupling, though beyond about 20 eV a real band often breaks up into satellites. Levels that DFT puts deeper than 40 eV only keep DFT's energies, and are marked so. A level's make-up is Löwdin's, in the free atoms' orbitals.", "dipole_and_polarisability": "ωB97M-V without its VV10 term, in PySCF, with all electrons in x2c-TZVPPall and diffuse functions. The polarisability is the electronic part alone, from the dipole in small static fields."}, "checks_against_measurements": ["On 1 measured peak cross section of a transition metal's compound, BEB on Hartree–Fock's levels is off by 0.30 Å² (2.0%), but that is too few to judge. BEB on G₀W₀'s levels is off by 9.7%.", "The rates, and the cross sections away from the peak, aren't checked.", "On 23 measured first photoelectron bands of transition metals' compounds (mostly closed shells), G₀W₀ is off by a mean of 0.25 eV (2.6%) and at most 0.7 eV, which passes the limit of 5% that was set beforehand. Their deeper levels aren't checked.", "On 16 measured polarisabilities (of hydrides, halides, three metallocenes and OsO4), ωB97M-V is off by a mean of 0.31 Å³ (3.6%), which passes the limit of 6% that was set beforehand, as do its trends. It had no case like this one, so this counts as unchecked."], "vertical_ionisation_energy_eV": {"ωB97M-V": 7.66, "PBE0-D3(BJ)": 7.66, "r²SCAN-D4": 7.63, "B2GP-PLYP-D3(BJ)": 7.72}, "Hartree–Fock_orbitals_[binding_eV,kinetic_eV,electrons]": [[7.8, 38.2, 2, "moved to the ionisation energy"], [10.0, 51.2, 2], [10.5, 32.8, 2], [11.0, 55.1, 2], [11.7, 55.4, 2], [11.9, 43.9, 2], [15.2, 34.0, 4], [15.2, 36.7, 2], [15.7, 35.9, 2], [16.2, 34.9, 2], [16.5, 53.7, 2], [17.2, 50.5, 6], [18.2, 53.4, 2], [18.8, 52.6, 2], [20.2, 28.0, 2], [21.0, 36.4, 4], [21.5, 67.1, 2], [22.2, 58.0, 2], [27.1, 41.3, 4], [32.9, 37.8, 2], [40.3, 77.0, 4], [66.9, 59.9, 6], [114.3, 45.7, 2], [307.5, 436.0, 14], [561.3, 794.4, 4]], "BEB_cross_section_Å²": {"8 eV": 0.0716, "10 eV": 0.526, "12 eV": 1.4, "15 eV": 3.16, "20 eV": 6.81, "30 eV": 13.2, "50 eV": 18.9, "70 eV": 20.5, "100 eV": 20.4, "200 eV": 16.7, "500 eV": 10.1, "1000 eV": 6.21}, "its_peak": {"eV": 82, "Å²": 20.6}, "BEB_rate_coefficient_for_Maxwellian_electrons_m³_per_s": {"kT = 2 eV": {"value": 7.9e-16, "with_the_methods'_highest_and_lowest_ionisation_energies": [7.7e-16, 8e-16]}, "kT = 3 eV": {"value": 4.9e-15, "with_the_methods'_highest_and_lowest_ionisation_energies": [4.8e-15, 5e-15]}, "kT = 5 eV": {"value": 2.8e-14, "with_the_methods'_highest_and_lowest_ionisation_energies": [2.7e-14, 2.8e-14]}, "kT = 10 eV": {"value": 1.4e-13, "with_the_methods'_highest_and_lowest_ionisation_energies": [1.4e-13, 1.4e-13]}}, "on_G₀W₀'s_levels": {"G₀W₀_levels_[binding_eV,kinetic_eV,electrons,make-up]": [[7.6, 43.2, 2, "58% C 2p, 25% Ir 5d"], [8.4, 50.4, 2, "77% Ir 5d"], [9.4, 55.4, 2, "80% Ir 5d"], [10.2, 35.4, 2, "79% C 2p"], [10.2, 56.8, 2, "68% Ir 5d, 23% O 2p"], [10.9, 43.6, 2, "51% C 2p, 40% Ir 5d"], [13.8, 36.5, 6, "77% C 2p"], [14.3, 37.5, 2, "67% C 2p, 23% H 1s"], [14.7, 36.3, 2, "64% C 2p, 24% H 1s"], [15.1, 52.2, 6, "62% O 2p, 31% C 2p"], [15.6, 48.1, 2, "51% O 2p, 37% C 2p"], [16.1, 56.9, 4, "42% O 2p, 22% C 2p"], [18.3, 29.0, 2, "51% C 2p, 27% H 1s"], [18.5, 64.1, 2, "33% O 2p, 28% C 2s"], [18.7, 37.5, 4, "47% C 2p, 26% C 2s"], [19.0, 52.6, 2, "32% C 2s, 21% C 2p"], [23.3, 42.2, 4, "55% C 2s, 29% C 2p"], [27.8, 38.3, 2, "61% C 2s, 26% C 2p"], [34.0, 78.2, 4, "57% O 2s"], [59.8, 60.6, 4, "98% Ir 5p", "DFT's"], [60.6, 60.1, 2, "97% Ir 5p", "DFT's"], [103.2, 46.7, 2, "95% Ir 5s", "DFT's"], [281.4, 435.4, 14, "99% C 1s", "DFT's"], [524.7, 793.7, 4, "100% O 1s", "DFT's"]], "BEB_cross_section_Å²": {"8 eV": 0.0845, "10 eV": 0.817, "12 eV": 2.19, "15 eV": 4.45, "20 eV": 9.33, "30 eV": 16.7, "50 eV": 22.9, "70 eV": 24.4, "100 eV": 24.0, "200 eV": 19.4, "500 eV": 11.6, "1000 eV": 7.09}, "its_peak": {"eV": 77, "Å²": 24.4}, "BEB_rate_coefficient_for_Maxwellian_electrons_m³_per_s": {"kT = 2 eV": 1.1e-15, "kT = 3 eV": 7e-15, "kT = 5 eV": 3.7e-14, "kT = 10 eV": 1.8e-13}, "agreement": "Its first level, at 7.58 eV, is 1% below ωB97M-V's vertical ionisation energy without its spin–orbit shift. Its peak is 19% above that on Hartree–Fock's levels, and its rate at kT = 3 eV is 42% above theirs."}, "in_ωB97M-V": {"dipole_moment_D": 3.6, "mean_polarisability_Å³": 17.3}, "atoms_in_ωB97X-D3(BJ)_Å": "Ir 0.000 0.000 0.000; C -0.511 -1.953 1.069; C 0.793 -2.038 0.495; C 1.654 -1.087 1.156; C 0.869 -0.371 2.089; C -0.480 -0.876 2.006; H -1.373 -2.566 0.814; H 1.108 -2.750 -0.267; H 2.716 -0.943 0.962; H 1.214 0.426 2.746; H -1.319 -0.537 2.614; C 0.429 0.232 -1.793; O 0.706 0.355 -2.902; C -1.043 1.536 -0.078; O -1.696 2.481 -0.103", "run_times": ["ωB97X-D3(BJ) relaxations of a neutral species, with its vibrations, and its single points in four functionals and with spin–orbit coupling, and its ions at that structure, its Hartree–Fock orbitals and its dipole in small fields, in PySCF (15 atoms): 754 s on 16 vCPUs (AMD EPYC).", "ωB97X-D3(BJ) single points of a neutral and its cation, with the neutral's Hartree–Fock orbitals and G0W0 levels, in PySCF (15 atoms): 129 s on 16 vCPUs (AMD EPYC)."]}